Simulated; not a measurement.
{"series": "on Ge(100)-(2×1), with one H on each dimer atom: ZrL₄ swaps L for the hydrogen of Ge–H", "what_changes": "the ligand L", "about": "These values are gathered from the members' own records, and the series may have further members that aren't given here. A pair of members is compared in the methods that have both. The methods disagree on it if two put it in opposite orders, each by more than any stated margin, and it's otherwise too close to tell if one is within that margin. Signs are counted likewise. A percentage is null where the mean size is within the margin. Agreement between methods doesn't show that they're right.", "quantities": [{"quantity": "the barrier from the lowest earlier minimum on the surface to the saddle, in eV", "methods_and_checks": ["Plane-wave PAW DFT on slabs in the DFT code, with no zero-point terms. A learned potential proposed the structures, r²SCAN+rVV10 converged them, and any other method is a single point on those. This sort of step hasn't been checked against measurements. Where 17 of our saddles' energies from the gas were set against experiments, mostly for small molecules on silicon and metals, r²SCAN+rVV10 was off by 0.38 eV on average (70% of their mean size), and too low in 16. On the same structures the error was 0.30 eV (55%) in rev-vdW-DF2, 0.28 eV (51%) in RPBE. RPBE has no dispersion term, so can put a state that dispersion binds, as it does a large adsorbed molecule, far too high. The methods' agreement is therefore also counted without it."], "members": [{"member": "Cl", "r²SCAN+rVV10": 1.22, "HSE06-D3(BJ)": 1.21, "rev-vdW-DF2": 1.1, "RPBE": 0.96, "ωB97M-V": 1.35}, {"member": "NMe₂", "r²SCAN+rVV10": 0.68, "HSE06-D3(BJ)": 0.73, "rev-vdW-DF2": 0.63, "RPBE": 1.38, "ωB97M-V": 0.84}], "agreement": {"margin": 0.03, "all methods but RPBE": {"on_each_member's_sign": {"agree": 2, "disagree": 0}, "on_each_pair's_order": {"agree": 1, "disagree": 0}}, "all methods": {"on_each_member's_sign": {"agree": 2, "disagree": 0}, "on_each_pair's_order": {"agree": 0, "disagree": 1}}, "HSE06-D3(BJ) against r²SCAN+rVV10": {"on_each_member's_sign": {"agree": 2, "disagree": 0}, "on_each_pair's_order": {"agree": 1, "disagree": 0}, "mean_difference": 0.02, "mean_absolute_difference_as_percent_of_the_mean_size": 3.2, "mean_absolute_difference_in_changes_between_members_as_percent_of_their_mean_size": 11.1}, "rev-vdW-DF2 against r²SCAN+rVV10": {"on_each_member's_sign": {"agree": 2, "disagree": 0}, "on_each_pair's_order": {"agree": 1, "disagree": 0}, "mean_difference": -0.085, "mean_absolute_difference_as_percent_of_the_mean_size": 8.9, "mean_absolute_difference_in_changes_between_members_as_percent_of_their_mean_size": 13.0}, "ωB97M-V against r²SCAN+rVV10": {"on_each_member's_sign": {"agree": 2, "disagree": 0}, "on_each_pair's_order": {"agree": 1, "disagree": 0}, "mean_difference": 0.145, "mean_absolute_difference_as_percent_of_the_mean_size": 15.3, "mean_absolute_difference_in_changes_between_members_as_percent_of_their_mean_size": 5.6}, "RPBE against r²SCAN+rVV10": {"on_each_member's_sign": {"agree": 2, "disagree": 0}, "on_each_pair's_order": {"agree": 0, "disagree": 1}, "mean_difference": 0.22, "mean_absolute_difference_as_percent_of_the_mean_size": 50.5, "mean_absolute_difference_in_changes_between_members_as_percent_of_their_mean_size": 177.8}}}, {"quantity": "the largest rise on the whole way from the reactants to the products, any desorption included, in eV", "methods_and_checks": ["Plane-wave PAW DFT on slabs in the DFT code, with no zero-point terms. A learned potential proposed the structures, r²SCAN+rVV10 converged them, and any other method is a single point on those. This sort of step hasn't been checked against measurements. Where 17 of our saddles' energies from the gas were set against experiments, mostly for small molecules on silicon and metals, r²SCAN+rVV10 was off by 0.38 eV on average (70% of their mean size), and too low in 16. On the same structures the error was 0.30 eV (55%) in rev-vdW-DF2, 0.28 eV (51%) in RPBE. RPBE has no dispersion term, so can put a state that dispersion binds, as it does a large adsorbed molecule, far too high. The methods' agreement is therefore also counted without it."], "members": [{"member": "Cl", "r²SCAN+rVV10": 1.95, "HSE06-D3(BJ)": 2.08, "rev-vdW-DF2": 1.76, "RPBE": 1.46, "ωB97M-V": 1.97}, {"member": "NMe₂", "r²SCAN+rVV10": 1.5, "HSE06-D3(BJ)": 1.62, "rev-vdW-DF2": 1.4, "RPBE": 2.01, "ωB97M-V": 1.54}], "agreement": {"margin": 0.03, "all methods but RPBE": {"on_each_member's_sign": {"agree": 2, "disagree": 0}, "on_each_pair's_order": {"agree": 1, "disagree": 0}}, "all methods": {"on_each_member's_sign": {"agree": 2, "disagree": 0}, "on_each_pair's_order": {"agree": 0, "disagree": 1}}, "HSE06-D3(BJ) against r²SCAN+rVV10": {"on_each_member's_sign": {"agree": 2, "disagree": 0}, "on_each_pair's_order": {"agree": 1, "disagree": 0}, "mean_difference": 0.125, "mean_absolute_difference_as_percent_of_the_mean_size": 7.2, "mean_absolute_difference_in_changes_between_members_as_percent_of_their_mean_size": 2.2}, "rev-vdW-DF2 against r²SCAN+rVV10": {"on_each_member's_sign": {"agree": 2, "disagree": 0}, "on_each_pair's_order": {"agree": 1, "disagree": 0}, "mean_difference": -0.145, "mean_absolute_difference_as_percent_of_the_mean_size": 8.4, "mean_absolute_difference_in_changes_between_members_as_percent_of_their_mean_size": 20.0}, "ωB97M-V against r²SCAN+rVV10": {"on_each_member's_sign": {"agree": 2, "disagree": 0}, "on_each_pair's_order": {"agree": 1, "disagree": 0}, "mean_difference": 0.03, "mean_absolute_difference_as_percent_of_the_mean_size": 1.7, "mean_absolute_difference_in_changes_between_members_as_percent_of_their_mean_size": 4.4}, "RPBE against r²SCAN+rVV10": {"on_each_member's_sign": {"agree": 2, "disagree": 0}, "on_each_pair's_order": {"agree": 0, "disagree": 1}, "mean_difference": 0.01, "mean_absolute_difference_as_percent_of_the_mean_size": 29.0, "mean_absolute_difference_in_changes_between_members_as_percent_of_their_mean_size": 222.2}}}, {"quantity": "the saddle's energy from the gas, in eV", "methods_and_checks": ["Plane-wave PAW DFT on slabs in the DFT code, with no zero-point terms. A learned potential proposed the structures, r²SCAN+rVV10 converged them, and any other method is a single point on those. This sort of step hasn't been checked against measurements. Where 17 of our saddles' energies from the gas were set against experiments, mostly for small molecules on silicon and metals, r²SCAN+rVV10 was off by 0.38 eV on average (70% of their mean size), and too low in 16. On the same structures the error was 0.30 eV (55%) in rev-vdW-DF2, 0.28 eV (51%) in RPBE. RPBE has no dispersion term, so can put a state that dispersion binds, as it does a large adsorbed molecule, far too high. The methods' agreement is therefore also counted without it."], "members": [{"member": "Cl", "r²SCAN+rVV10": 0.65, "HSE06-D3(BJ)": 0.4, "rev-vdW-DF2": 0.61, "RPBE": 1.46, "ωB97M-V": 0.66}, {"member": "NMe₂", "r²SCAN+rVV10": -0.02, "HSE06-D3(BJ)": -0.13, "rev-vdW-DF2": 0.02, "RPBE": 2.01, "ωB97M-V": 0.03}], "agreement": {"margin": 0.03, "all methods but RPBE": {"on_each_member's_sign": {"agree": 1, "disagree": 0, "too_close_to_tell": 1}, "on_each_pair's_order": {"agree": 1, "disagree": 0}}, "all methods": {"on_each_member's_sign": {"agree": 1, "disagree": 1}, "on_each_pair's_order": {"agree": 0, "disagree": 1}}, "HSE06-D3(BJ) against r²SCAN+rVV10": {"on_each_member's_sign": {"agree": 1, "disagree": 0, "too_close_to_tell": 1}, "on_each_pair's_order": {"agree": 1, "disagree": 0}, "mean_difference": -0.18, "mean_absolute_difference_as_percent_of_the_mean_size": 53.7, "mean_absolute_difference_in_changes_between_members_as_percent_of_their_mean_size": 20.9}, "rev-vdW-DF2 against r²SCAN+rVV10": {"on_each_member's_sign": {"agree": 1, "disagree": 0, "too_close_to_tell": 1}, "on_each_pair's_order": {"agree": 1, "disagree": 0}, "mean_difference": 0.0, "mean_absolute_difference_as_percent_of_the_mean_size": 11.9, "mean_absolute_difference_in_changes_between_members_as_percent_of_their_mean_size": 11.9}, "ωB97M-V against r²SCAN+rVV10": {"on_each_member's_sign": {"agree": 1, "disagree": 0, "too_close_to_tell": 1}, "on_each_pair's_order": {"agree": 1, "disagree": 0}, "mean_difference": 0.03, "mean_absolute_difference_as_percent_of_the_mean_size": 9.0, "mean_absolute_difference_in_changes_between_members_as_percent_of_their_mean_size": 6.0}, "RPBE against r²SCAN+rVV10": {"on_each_member's_sign": {"agree": 1, "disagree": 0, "too_close_to_tell": 1}, "on_each_pair's_order": {"agree": 0, "disagree": 1}, "mean_difference": 1.42, "mean_absolute_difference_as_percent_of_the_mean_size": 423.9, "mean_absolute_difference_in_changes_between_members_as_percent_of_their_mean_size": 182.1}}}, {"quantity": "the adsorption energy, in eV", "methods_and_checks": ["Plane-wave PAW DFT on slabs in the DFT code, with no zero-point terms. A learned potential proposed the structures, r²SCAN+rVV10 converged them, and any other method is a single point on those. This sort of step hasn't been checked against measurements. Where 17 of our saddles' energies from the gas were set against experiments, mostly for small molecules on silicon and metals, r²SCAN+rVV10 was off by 0.38 eV on average (70% of their mean size), and too low in 16. On the same structures the error was 0.30 eV (55%) in rev-vdW-DF2, 0.28 eV (51%) in RPBE. RPBE has no dispersion term, so can put a state that dispersion binds, as it does a large adsorbed molecule, far too high. The methods' agreement is therefore also counted without it."], "members": [{"member": "Cl", "r²SCAN+rVV10": -0.57, "HSE06-D3(BJ)": -0.81, "rev-vdW-DF2": -0.48, "RPBE": 0.51, "ωB97M-V": -0.69}, {"member": "NMe₂", "r²SCAN+rVV10": -0.7, "HSE06-D3(BJ)": -0.85, "rev-vdW-DF2": -0.61, "RPBE": 0.63, "ωB97M-V": -0.81}], "agreement": {"margin": 0.03, "all methods but RPBE": {"on_each_member's_sign": {"agree": 2, "disagree": 0}, "on_each_pair's_order": {"agree": 1, "disagree": 0}}, "all methods": {"on_each_member's_sign": {"agree": 0, "disagree": 2}, "on_each_pair's_order": {"agree": 0, "disagree": 1}}, "HSE06-D3(BJ) against r²SCAN+rVV10": {"on_each_member's_sign": {"agree": 2, "disagree": 0}, "on_each_pair's_order": {"agree": 1, "disagree": 0}, "mean_difference": -0.195, "mean_absolute_difference_as_percent_of_the_mean_size": 30.7, "mean_absolute_difference_in_changes_between_members_as_percent_of_their_mean_size": 69.2}, "rev-vdW-DF2 against r²SCAN+rVV10": {"on_each_member's_sign": {"agree": 2, "disagree": 0}, "on_each_pair's_order": {"agree": 1, "disagree": 0}, "mean_difference": 0.09, "mean_absolute_difference_as_percent_of_the_mean_size": 14.2, "mean_absolute_difference_in_changes_between_members_as_percent_of_their_mean_size": 0.0}, "ωB97M-V against r²SCAN+rVV10": {"on_each_member's_sign": {"agree": 2, "disagree": 0}, "on_each_pair's_order": {"agree": 1, "disagree": 0}, "mean_difference": -0.115, "mean_absolute_difference_as_percent_of_the_mean_size": 18.1, "mean_absolute_difference_in_changes_between_members_as_percent_of_their_mean_size": 7.7}, "RPBE against r²SCAN+rVV10": {"on_each_member's_sign": {"agree": 0, "disagree": 2}, "on_each_pair's_order": {"agree": 0, "disagree": 1}, "mean_difference": 1.21, "mean_absolute_difference_as_percent_of_the_mean_size": 189.8, "mean_absolute_difference_in_changes_between_members_as_percent_of_their_mean_size": 192.3}}}, {"quantity": "the reaction energy, in eV", "methods_and_checks": ["Plane-wave PAW DFT on slabs in the DFT code, with no zero-point terms. A learned potential proposed the structures, r²SCAN+rVV10 converged them, and any other method is a single point on those. This sort of step hasn't been checked against measurements. Where 17 of our saddles' energies from the gas were set against experiments, mostly for small molecules on silicon and metals, r²SCAN+rVV10 was off by 0.38 eV on average (70% of their mean size), and too low in 16. On the same structures the error was 0.30 eV (55%) in rev-vdW-DF2, 0.28 eV (51%) in RPBE. RPBE has no dispersion term, so can put a state that dispersion binds, as it does a large adsorbed molecule, far too high. The methods' agreement is therefore also counted without it."], "members": [{"member": "Cl", "r²SCAN+rVV10": 1.38, "HSE06-D3(BJ)": 1.27, "rev-vdW-DF2": 1.28, "RPBE": 1.31, "ωB97M-V": 1.28}, {"member": "NMe₂", "r²SCAN+rVV10": 0.8, "HSE06-D3(BJ)": 0.77, "rev-vdW-DF2": 0.79, "RPBE": 1.11, "ωB97M-V": 0.73}], "agreement": {"margin": 0.03, "all methods but RPBE": {"on_each_member's_sign": {"agree": 2, "disagree": 0}, "on_each_pair's_order": {"agree": 1, "disagree": 0}}, "all methods": {"on_each_member's_sign": {"agree": 2, "disagree": 0}, "on_each_pair's_order": {"agree": 1, "disagree": 0}}, "HSE06-D3(BJ) against r²SCAN+rVV10": {"on_each_member's_sign": {"agree": 2, "disagree": 0}, "on_each_pair's_order": {"agree": 1, "disagree": 0}, "mean_difference": -0.07, "mean_absolute_difference_as_percent_of_the_mean_size": 6.4, "mean_absolute_difference_in_changes_between_members_as_percent_of_their_mean_size": 13.8}, "rev-vdW-DF2 against r²SCAN+rVV10": {"on_each_member's_sign": {"agree": 2, "disagree": 0}, "on_each_pair's_order": {"agree": 1, "disagree": 0}, "mean_difference": -0.055, "mean_absolute_difference_as_percent_of_the_mean_size": 5.0, "mean_absolute_difference_in_changes_between_members_as_percent_of_their_mean_size": 15.5}, "ωB97M-V against r²SCAN+rVV10": {"on_each_member's_sign": {"agree": 2, "disagree": 0}, "on_each_pair's_order": {"agree": 1, "disagree": 0}, "mean_difference": -0.085, "mean_absolute_difference_as_percent_of_the_mean_size": 7.8, "mean_absolute_difference_in_changes_between_members_as_percent_of_their_mean_size": 5.2}, "RPBE against r²SCAN+rVV10": {"on_each_member's_sign": {"agree": 2, "disagree": 0}, "on_each_pair's_order": {"agree": 1, "disagree": 0}, "mean_difference": 0.12, "mean_absolute_difference_as_percent_of_the_mean_size": 17.4, "mean_absolute_difference_in_changes_between_members_as_percent_of_their_mean_size": 65.5}}}]}